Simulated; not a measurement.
{"film": "amorphous InGaZnO₄ of low density (5.24 g/cm³)", "defect": "an oxygen vacancy", "method": "Plane-wave PAW DFT in VASP 6.6.1, with the potentials In_d, Ga_d_GW, Zn, O and H, at 450 eV, in a periodic amorphous cell of about 72 metal atoms, made self-consistent at the one k-point (¼, ¼, ¼). Each run begins with a rough one in PBEsol, which in a charged cell gives a BRMIX warning, as it starts from neutral atoms. Every run is a single point at a structure that r²SCAN relaxed in our DFT code, in a cell that a learned potential had quenched. A defect's structure is a minimum from a search about one site. It needn't be the lowest there, nor its charge the stable one. The cell has one defect for about 100 O, and a uniform background cancels any charge. Its O are matched to the perfect film's by the least movement, which also names any vacant site, and a distance from the defect is from the nearest of that site and its H. The O K edge is the absorption of X-rays by one O's 1s electron, in the dipole approximation, as the mean of three polarisations. The cell is made self-consistent, without spin, with a whole 1s electron or half of one taken from that O and from the cell, in the meta-GGA r²SCAN or LAK. With that density held, the empty levels are found at four special k-points. A line's energy is its level, plus the cost in total energy of the whole hole in the same functional, plus one constant for each method, which puts crystalline ZnO's highest peak at 537.6 eV, the median of seven published spectra, which span 1.1 eV. Lines are Gaussians, 1 eV wide at half height, and there are no vibrations or excitations of a second electron. Everything is for 528 to 548 eV. The edge is where the cross-section first reaches 0.25 Mb, the mean energy is weighted by it, and a peak is a maximum that stands out by 3% of the highest. An initial-state shift is the depth of r²SCAN's 1s level with no hole, less the mean in the perfect cell. For that, the levels of the half of the atoms that lie furthest from the defect are aligned with the perfect cell's. The O is the hydroxyl's, or at a vacancy the one within 4 Å whose level the vacancy changes most, up or down. It's compared with the O at the same site of the perfect film. A film's spectrum would be the mean over all its O. In, Ga and Zn count as bonded to O within 2.65, 2.35 and 2.5 Å, and to H within 2.45, 2.2 and 2.25, and H to O within 1.3.", "film's_making": "The film is modelled by 8 cubic, periodic and stoichiometric cells of 168 atoms, with no surface and no hydrogen of their own. A learned potential cooled each from a melt, at 10 K/ps from 1,900 to 700 K, in a swollen box that it then released, which left it less dense, with wider voids. r²SCAN relaxed the cells to zero pressure, though a cube keeps a shear stress of about 1 GPa, and aged them: it put a vacancy (neutral, and +2) or a proton at each O, or a hydride beside each metal atom, relaxed, undid that and relaxed again, and kept any form that was over 0.04 eV lower with no O–O or metal–metal bond. A wider search can still find lower ones. A sputtered or ALD film isn't made so, and its structure may differ.", "known_errors": "At three sites in r²SCAN with a whole hole, a 3×3×3 mesh in place of the four k-points changed the cross-section by 1% on average, and moved the edge and peaks by at most 0.1 eV, though a faint peak can come or go. No larger cell was tried, and no second code has repeated a spectrum.", "lab_check": "Six measured peaks of crystalline β-Ga₂O₃, In₂O₃ and Mg(OH)₂ were compared with our nearest ones. On the scale that we had fixed beforehand, from the highest peaks of ZnO and MgO, r²SCAN's with a whole hole were 1.0 eV off on average, or 30% of the peaks' spacing, which misses our bar of 15%. That matched different peaks of MgO, so after seeing the spectra we set the scale here on ZnO alone. On it the miss is 0.5 eV (15%) with a whole hole in either functional, which is no fresh test. Half a hole does as well on the oxides, but gives no separate first peak in the hydroxide. The heights weren't checked, and we found no measured spectrum of a film like these or of a defect.", "series": "O K edges: oxygen vacancies in amorphous InGaZnO₄ of low density (5.24 g/cm³)", "cell": {"name": "cell 6, site 94", "atoms_with_no_defect": "In24 Ga24 Zn24 O96", "side_Å": 13.49, "film's_density_g/cm³": 5.24}, "charge": "0", "metals_about_the_vacant_site_in_the_perfect_film": "In2Ga", "atoms_within_4_Å_of_the_defect_or_described_below,_by_their_numbers_in_this_cell,_xyz_in_Å": "the vacant site: 0.00 0.00 0.00; In 6: -1.58 -0.55 0.40; In 14: 1.05 -1.50 0.14; O 157: -1.33 1.55 0.72; Ga 35: 0.47 1.78 1.13; O 163: 1.37 0.12 1.72; O 101: 2.23 -0.57 -1.48; O 102: 2.04 2.00 -0.13; Ga 30: 1.96 1.18 -1.80; O 78: 0.34 1.52 -2.63; O 82: -2.82 0.33 -1.21; O 131: -1.77 -0.65 2.64; O 145: -0.66 -1.41 -3.05; In 12: -1.51 0.43 -3.05; O 137: 0.85 -3.10 -1.33; O 147: -2.26 -2.51 0.90; In 7: 0.04 -0.16 3.59; O 88: 0.00 2.01 2.99; In 17: 1.44 -1.63 -3.03; O 121: 2.85 -2.47 0.72; O 135: 0.38 3.76 0.86; Zn 65: -2.06 2.21 2.49; Zn 70: -3.02 2.32 -1.10", "about_this_form": ["In r²SCAN this form's highest filled level lies 0.3 to 0.7 eV under the conduction edge. "], "O": "atom 88", "is": "the most changed O within 4 Å", "neighbours_(and_how_many_O_each_metal_has)": "Ga at 1.85 Å (4 O), Ga at 1.93 Å (5 O), Zn at 2.12 Å (4 O), In at 2.25 Å (6 O)", "from_the_defect_Å": 3.6, "in_the_perfect_film": "Ga at 1.87 Å (4 O), Ga at 1.88 Å (5 O), In at 2.22 Å (6 O), Zn at 2.37 Å (4 O)", "moved_from_there_Å": 0.54, "initial-state_shift_in_r²SCAN_eV": -0.06, "of_which_the_change_from_the_perfect_film_eV": -0.61, "absorption_in_the_perfect_film": {"cross-section_in_Mb_at_every_0.5_eV_from_528_eV": {"r²SCAN, whole hole": "0.00 0.00 0.00 0.00 0.00 0.00 0.00 0.03 0.09 0.23 0.48 0.79 1.03 1.01 0.88 0.92 0.92 0.77 0.77 1.01 1.21 1.03 0.73 0.62 0.62 0.63 0.59 0.48 0.37 0.33 0.29 0.27 0.27 0.27 0.27 0.27 0.26 0.26 0.28 0.29 0.30", "r²SCAN, half a hole": "0.00 0.00 0.00 0.00 0.00 0.00 0.02 0.05 0.12 0.23 0.40 0.65 0.86 0.89 0.88 1.00 1.00 0.87 0.85 1.04 1.30 1.30 1.05 0.90 0.89 0.91 0.83 0.66 0.55 0.47 0.39 0.37 0.36 0.36 0.34 0.32 0.30 0.30 0.30 0.31 0.33", "LAK, whole hole": "0.00 0.00 0.00 0.00 0.00 0.00 0.01 0.03 0.11 0.27 0.51 0.78 0.97 0.96 0.91 0.93 0.81 0.70 0.76 1.02 1.18 0.95 0.67 0.59 0.60 0.62 0.57 0.46 0.37 0.33 0.30 0.27 0.27 0.26 0.27 0.27 0.26 0.26 0.27 0.27 0.29"}, "peaks_in_eV_(and_Mb)": {"r²SCAN, whole hole": "534.2 (1.06), 535.8 (0.95), 538.0 (1.21)", "r²SCAN, half a hole": "535.7 (1.03), 538.2 (1.35)", "LAK, whole hole": "534.2 (0.99), 537.9 (1.18)"}, "edge_eV": {"r²SCAN, whole hole": 532.56, "r²SCAN, half a hole": 532.57, "LAK, whole hole": 532.45}, "mean_energy_eV": {"r²SCAN, whole hole": 538.43, "r²SCAN, half a hole": 538.85, "LAK, whole hole": 538.42}}, "absorption_with_the_defect": {"cross-section_in_Mb_at_every_0.5_eV_from_528_eV": {"r²SCAN, whole hole": "0.00 0.00 0.00 0.00 0.00 0.00 0.02 0.07 0.17 0.35 0.63 0.86 0.88 0.77 0.68 0.70 0.68 0.66 0.79 1.02 1.11 0.92 0.73 0.71 0.77 0.81 0.78 0.63 0.50 0.41 0.34 0.33 0.36 0.36 0.34 0.30 0.28 0.29 0.30 0.32 0.34", "r²SCAN, half a hole": "0.00 0.00 0.00 0.00 0.00 0.01 0.04 0.09 0.17 0.33 0.55 0.73 0.82 0.82 0.80 0.78 0.70 0.68 0.77 0.93 1.08 1.08 1.01 0.97 0.99 1.04 0.97 0.85 0.70 0.57 0.51 0.49 0.49 0.46 0.40 0.35 0.34 0.35 0.37 0.38 0.37", "LAK, whole hole": "0.00 0.00 0.00 0.00 0.00 0.00 0.03 0.09 0.19 0.38 0.63 0.80 0.82 0.77 0.74 0.70 0.60 0.59 0.74 0.99 1.09 0.90 0.70 0.68 0.72 0.76 0.74 0.60 0.48 0.42 0.36 0.34 0.35 0.36 0.33 0.29 0.28 0.29 0.30 0.32 0.32"}, "peaks_in_eV_(and_Mb)": {"r²SCAN, whole hole": "533.8 (0.90), 537.9 (1.12), 540.6 (0.81), 544.3 (0.37)", "r²SCAN, half a hole": "534.2 (0.83), 538.2 (1.10), 540.5 (1.04)", "LAK, whole hole": "533.8 (0.83), 537.9 (1.10), 540.6 (0.77)"}, "edge_eV": {"r²SCAN, whole hole": 532.26, "r²SCAN, half a hole": 532.28, "LAK, whole hole": 532.19}, "mean_energy_eV": {"r²SCAN, whole hole": 538.78, "r²SCAN, half a hole": 539.19, "LAK, whole hole": 538.78}}, "change_from_the_perfect_film_eV": {"edge": {"r²SCAN, whole hole": -0.3, "r²SCAN, half a hole": -0.29, "LAK, whole hole": -0.25}, "mean energy": {"r²SCAN, whole hole": 0.35, "r²SCAN, half a hole": 0.34, "LAK, whole hole": 0.37}}, "run_times": ["r²SCAN ground state, with core levels and field gradients, in VASP, 2 runs (167 to 168 atoms): 731 to 827 s each on 16 vCPUs (AMD EPYC).", "r²SCAN single point with a core hole, and its absorption at that density, in VASP, 2 runs (167 to 168 atoms): 2,717 to 3,023 s each on 16 vCPUs (AMD EPYC, Intel Xeon).", "r²SCAN single point with half a core hole, and its absorption at that density, in VASP, 2 runs (167 to 168 atoms): 2,650 to 3,952 s each on 16 vCPUs (AMD EPYC).", "LAK single point with a core hole, and its absorption at that density, in VASP, 2 runs (167 to 168 atoms): 3,469 to 5,005 s each on 16 vCPUs (AMD EPYC).", "LAK ground state, with core levels and field gradients, in VASP, 2 runs (167 to 168 atoms): 783 to 1,142 s each on 16 vCPUs (AMD EPYC, Intel Xeon)."]}